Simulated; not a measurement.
{"film": "amorphous GeO₂", "gas": "O₂", "method": "Plane-wave PAW DFT in VASP 6.6.1, at Γ, in fixed periodic cells with one neutral molecule or atom of the gas. The learned potential PET-MAD-S 1.6, with D3, proposed the sites and paths, and chose the optimiser's steps. It knows no spin, so it was shown N₂ in place of O₂. The search can therefore miss places where O₂ takes an electron from the film or reacts with it. Any structure here was then relaxed on r²SCAN+rVV10's own forces, with a cutoff of 400 eV and VASP's standard PAW datasets for most non-metals. Those settings also gave the vibrations, and leave multiple bonds such as N₂'s about 1% too long. Energies are single points at those structures, with more accurate datasets and a cutoff of 600 eV, in r²SCAN+rVV10, rev-vdW-DF2, PBE0-D3(BJ) and r²SCAN. The last lacks long-range dispersion, and any of them may prefer another site or path than the first's. O₂ is held in its triplet. Energies have no zero-point or thermal term, unless they say so.", "cells": "The film is modelled by 6 periodic cells, with no surface, which were chosen from 11 for a low energy and a wide gap. First the learned potential PET-MAD-S 1.6 quenched them from the melt at a median of about 60 K/ps, with springs to keep hot anions from pairing. r²SCAN, in an earlier build of our DFT code, then aged each by keeping whichever of over 100 local disturbances lowered it, and r²SCAN+rVV10 relaxed it to zero stress. This case tried 5 of them, with their atoms relaxed again in VASP.", "check_against_measurements": "This case has no verdict of its own. r²SCAN+rVV10's medians, with zero-point energy, were compared with measurements by marks that were set beforehand. Plain, melt-quenched amorphous SiO₂ passes, against silica glass. For He, Ne, H₂, O₂, Ar and N₂ the barriers to diffusion are off by 0.11 eV (14%) on average, and the permeabilities, at 200 to 1,000 °C, by a factor of 5. With Kr too, the permeabilities' activation energies are off by 0.16 eV (19%). Ar's barriers are too high, and O₂'s and N₂'s too low. SiO₂ of ordinary density that was built by bond switching is too open: its permeabilities are about 30 times too high, and their activation energies just miss their mark of 25%. A looser set of four barriers to diffusion, whose real films may differ from these cells, is off by 44%, and misses its mark of 35%. He's in amorphous ZrSiO₄ is within 1%, and water's is too low by under 10% in SiO₂ and by about a quarter in porous SiCOH, but H₂'s in hydrogenated carbon is six times too high. Against membranes that probably have pores or defects, with no mark, the activation energies of He and H₂ in SiC:H are six to eight times too high, and in the most methylated SiCOH, He's is about 20% too high and CO₂'s a third of the measured one. So a deposited film may pass a gas far more easily than these cells do.", "known_errors": "These are of the barrier to permeation in r²SCAN+rVV10, with percentages of the values' mean size. A case's cells scatter by 0.42 eV (37%) on average, as a standard deviation, so a median of five is itself rough. In cells of 22 films, nearly all of light elements, eight k-points or single points in a second code (our DFT code) each moved it by under 0.01 eV (under 1%) on average. Relaxing at the final settings moved it by 0.02 eV (1%), mostly through one cell that fell by a fifth. In the learned potential, eight copies of the cell with one molecule lowered it by 0.04 eV (3%) on average, and by up to 0.12 eV, in the 20 that converged. A harder search from another seed gave the same value, to 0.03 eV, in 24 of 28 cells, a lower one in two, a higher one in one, and no path in one. ", "film_alone": {"atoms_in_a_cell": {"Ge": 36, "O": 72}, "density_g_per_cm3": 3.62, "median_gap_at_Γ_eV": {"r²SCAN+rVV10": 3.68, "rev-vdW-DF2": 3.05, "PBE0-D3(BJ)": 5.77, "r²SCAN": 3.72}}, "definitions": "A cell's path is the lowest that was found on which the gas can go on without end, in any one direction, through the periodic film. A window is a narrow place between two voids, and a top is a maximum of the energy along a path. The barrier to permeation is the highest top's energy minus the free gas's, and is negative where the whole path lies below that. The barrier to diffusion is that top's energy minus the cell's lowest site's, for a gas that has come to equilibrium among the sites. The gas has to stay whole, with no new covalent bond, though it may bind to a metal's ion, and H₂O, NH₃, HF and H₂ to any cation. Nothing here includes pinholes, cracks, grain boundaries, pores wider than a cell or transport after a reaction, any of which can carry far more in a real film. The potential searched the windows, dropping any hop in which the gas reacts, and it alone shows that a path joins up. DFT converged those of its tops that could be the highest, and their rivals, and then relaxed to both sides of the highest. A ring is a loop of the film's bonds at that top. The gas is followed in straight lines from the top to the minima on both sides, and may cross the smallest ring well before or after the top, which counts only if that ring is still whole. A larger ring is also named if one was found around the gas at the top. A top's lowest vibration is taken for the one along the path, and is left out. The gas's vibrations are harmonic, with the film held. One whose force constant is negative or under 0.05 eV/Å² is listed as soft, and is raised to that wherever it's used. The film's strain energy is that of its atoms as they stand, with the gas taken away, minus the relaxed film's. Two of the film's atoms count as bonded up to 0.33 Å beyond their covalent radii's sum, but not a metal to a metal, Si or Ge, nor two cations that only share an edge. A bond is listed as broken or made only if their distance also changes by more than 0.5 Å.", "cells_with_a_value": 5, "doubts": ["Some of these results are doubtful; see the notes after them."], "median_barrier_to_permeation_eV": {"r²SCAN+rVV10": 0.4, "rev-vdW-DF2": 0.56, "PBE0-D3(BJ)": 0.62, "r²SCAN": 0.66}, "methods_with_dispersion_agree_on_that": {"on_the_sign": true, "spread_eV": 0.22, "as_a_percent_of_r²SCAN+rVV10's": 55}, "median_barrier_to_diffusion_eV": {"r²SCAN+rVV10": 0.7, "rev-vdW-DF2": 0.8, "PBE0-D3(BJ)": 0.82, "r²SCAN": 0.75}, "r²SCAN+rVV10's_medians_with_the_gas's_zero-point_energy_eV": {"permeation": 0.45, "diffusion": 0.72}, "rough_permeability": {"about": "By transition-state theory at each cell's highest top alone: (kT/h) × (q_top/q_gas) × exp(−E/kT) × L²/(3V) ÷ RT. E is the barrier to permeation with no zero-point energy, L the path's repeat and V the cell's volume. q_top is the partition function of the gas's vibrations there, less the lowest, and q_gas the free ideal gas's in a unit volume, both from the bottoms of their wells. Every method takes r²SCAN+rVV10's vibrations. For a dilute gas, the flux through a film is this times the difference in pressure, divided by the thickness. It leaves out other paths and tops, tunnelling, the film's own motion and any change in the film on heating. It's therefore uncertain by a power of ten at best, and by many where the barrier is high, the film is cold or the cells differ.", "median_log10_of_mol_per_m_s_Pa": {"25 °C": {"r²SCAN+rVV10": -22.9, "rev-vdW-DF2": -25.6, "PBE0-D3(BJ)": -26.6, "r²SCAN": -27.2}, "200 °C": {"r²SCAN+rVV10": -20.1, "rev-vdW-DF2": -21.8, "PBE0-D3(BJ)": -22.4, "r²SCAN": -22.8}, "400 °C": {"r²SCAN+rVV10": -18.6, "rev-vdW-DF2": -19.7, "PBE0-D3(BJ)": -20.2, "r²SCAN": -20.4}}, "r²SCAN+rVV10's_in_each_cell": {"25 °C": [-22.9, -19.4, -32.3, -22.6, -33.1], "200 °C": [-20.1, -17.8, -25.9, -19.8, -26.5], "400 °C": [-18.6, -16.9, -22.5, -18.3, -23.0]}}, "by_cell": {"cell 1": {"search": "The potential tried 71 windows and relaxed 14 hops among 27 sites, in 16,248 force calls. The path repeats after 12.7 Å. DFT was run at 1 of its 6 tops, and at 0 of rival paths.", "highest_top": {"energy_above_the_free_gas_eV": {"r²SCAN+rVV10": 0.4, "rev-vdW-DF2": 0.56, "PBE0-D3(BJ)": 0.62, "r²SCAN": 0.65}, "r²SCAN+rVV10": {"it_is": "a converged saddle", "zero-point_energy_above_the_free_gas's_eV": 0.05, "gas's_wavenumbers_per_cm": [130, 190, 210, 240, 1640], "gas's_bonds_Å": [1.222], "nearest_contacts_Å": "O···O 2.54, O···O 2.57, O···O 2.70, O···O 2.71, O···O 2.77, O···O 2.83", "gas's_Bader_charge": -0.04, "gas's_share_of_its_free_spin": 0.98, "from_its_centre_to_the_untouched_film's_nearest_atom_Å": 2.1, "film's_largest_move_Å": "O 0.45", "film's_strain_energy_eV": 0.26, "film's_bonds_changed": "none", "gas's_atoms_from_its_centre_Å": "O 0.60 -0.07 0.11; O -0.60 0.07 -0.11", "film's_atoms_within_4_Å_of_that_centre": "O -0.34 0.13 2.46; O 0.56 1.08 -2.19; O 0.38 -2.71 0.58; O 1.35 2.60 0.20; O 1.59 -1.73 -1.79; O -2.02 -2.27 -0.83; Ge 1.68 2.23 -1.47; Ge -1.32 -3.08 0.54; O -3.40 -0.02 0.54; Ge 1.54 -3.09 -0.68; Ge -1.17 -1.29 3.08; O -2.02 -2.32 1.96; Ge -3.45 -1.28 -0.71; Ge 0.02 1.39 3.63; Ge 0.75 0.46 -3.83"}}, "barrier_to_diffusion_eV": {"r²SCAN+rVV10": 0.69, "rev-vdW-DF2": 0.8, "PBE0-D3(BJ)": 0.82, "r²SCAN": 0.75}, "the_step_across_that_top_in_r²SCAN+rVV10": {"gas's_move_Å": 5.2, "film's_largest_move_Å": 0.1, "smallest_ring_found_that_the_gas_passes_through": "Ge₈O₈", "top_above_the_minima_on_its_two_sides,_at_the_relaxations'_settings_eV": [0.67, 0.64]}}, "cell 2": {"search": "The potential tried 72 windows and relaxed 18 hops among 34 sites, in 15,893 force calls. The path repeats after 11.8 Å. DFT was run at 1 of its 5 tops, and at 0 of rival paths.", "highest_top": {"energy_above_the_free_gas_eV": {"r²SCAN+rVV10": 0.21, "rev-vdW-DF2": 0.37, "PBE0-D3(BJ)": 0.41, "r²SCAN": 0.45}, "r²SCAN+rVV10": {"it_is": "a converged saddle", "zero-point_energy_above_the_free_gas's_eV": 0.04, "gas's_wavenumbers_per_cm": [100, 150, 200, 220, 1620], "gas's_bonds_Å": [1.225], "nearest_contacts_Å": "O···O 2.65, O···O 2.67, O···O 2.71, O···O 2.77, O···O 2.78, O···Ge 2.98", "gas's_Bader_charge": -0.03, "gas's_share_of_its_free_spin": 0.99, "from_its_centre_to_the_untouched_film's_nearest_atom_Å": 2.33, "film's_largest_move_Å": "O 0.46", "film's_strain_energy_eV": 0.19, "film's_bonds_changed": "none", "gas's_atoms_from_its_centre_Å": "O 0.35 -0.43 -0.26; O -0.35 0.43 0.26", "film's_atoms_within_4_Å_of_that_centre": "O -1.85 -0.92 -1.66; O -1.43 -2.11 1.02; O 2.59 0.36 1.07; O 1.14 2.64 0.13; O 0.77 -1.21 2.62; O 2.08 0.95 -1.96; Ge -1.90 -2.34 -0.65; Ge 2.31 2.06 1.31; Ge 2.46 -0.93 2.23; Ge -0.42 -2.47 2.38; Ge 1.64 2.63 -1.55; O -2.11 1.73 -2.57; O -0.75 -3.46 -1.36; Ge -2.96 0.20 -2.40; O 0.13 0.41 -3.97"}}, "barrier_to_diffusion_eV": {"r²SCAN+rVV10": 0.49, "rev-vdW-DF2": 0.59, "PBE0-D3(BJ)": 0.6, "r²SCAN": 0.53}, "the_step_across_that_top_in_r²SCAN+rVV10": {"gas's_move_Å": 5.5, "film's_largest_move_Å": 0.2, "smallest_ring_found_that_the_gas_passes_through": "Ge₇O₇", "top_above_the_minima_on_its_two_sides,_at_the_relaxations'_settings_eV": [0.42, 0.48]}}, "cell 3": {"search": "The potential tried 74 windows and relaxed 37 hops among 25 sites, in 32,184 force calls. The path repeats after 16.0 Å. DFT was run at 1 of its 6 tops, and at 0 of rival paths. It found a dip beside the highest, and so searched on beyond that.", "highest_top": {"energy_above_the_free_gas_eV": {"r²SCAN+rVV10": 0.98, "rev-vdW-DF2": 1.25, "PBE0-D3(BJ)": 1.22, "r²SCAN": 1.28}, "r²SCAN+rVV10": {"it_is": "a converged saddle", "zero-point_energy_above_the_free_gas's_eV": 0.04, "gas's_wavenumbers_per_cm": [110, 150, 200, 280, 1590], "gas's_bonds_Å": [1.231], "nearest_contacts_Å": "O···O 2.43, O···O 2.53, O···O 2.59, O···O 2.67, O···O 2.70, O···O 2.79", "gas's_Bader_charge": -0.06, "gas's_share_of_its_free_spin": 0.98, "from_its_centre_to_the_untouched_film's_nearest_atom_Å": 1.84, "film's_largest_move_Å": "O 0.98", "film's_strain_energy_eV": 0.69, "film's_bonds_changed": "none", "gas's_atoms_from_its_centre_Å": "O -0.42 0.44 0.07; O 0.42 -0.44 -0.07", "film's_atoms_within_4_Å_of_that_centre": "O -2.18 -1.21 0.32; O 1.00 1.84 1.72; O -1.18 0.11 -2.50; O 0.27 2.67 -0.90; Ge 1.63 2.37 0.14; O 2.53 -0.49 1.56; Ge -0.30 -1.38 -2.71; Ge -1.42 -2.74 -0.01; O -0.54 -2.64 -1.50; Ge 1.60 0.49 2.67; O 1.42 -1.13 -2.58; O 2.80 1.32 -0.65; O -2.40 0.79 2.20; O 0.53 -0.72 3.35; Ge -2.87 -0.85 1.88; O -0.42 -3.28 1.33"}}, "barrier_to_diffusion_eV": {"r²SCAN+rVV10": 1.28, "rev-vdW-DF2": 1.46, "PBE0-D3(BJ)": 1.37, "r²SCAN": 1.33}, "the_step_across_that_top_in_r²SCAN+rVV10": {"gas's_move_Å": 1.9, "film's_largest_move_Å": 0.6, "smallest_ring_found_that_the_gas_passes_through": "Ge₁₀O₁₀", "larger_ring_found_around_the_gas_at_the_top": "Ge₁₁O₁₁", "top_above_the_minima_on_its_two_sides,_at_the_relaxations'_settings_eV": [0.42, 0.04]}}, "cell 4": {"search": "The potential tried 73 windows and relaxed 34 hops among 17 sites, in 26,569 force calls. The path repeats after 12.2 Å. DFT was run at 1 of its 5 tops, and at 1 of rival paths.", "highest_top": {"energy_above_the_free_gas_eV": {"r²SCAN+rVV10": 0.4, "rev-vdW-DF2": 0.54, "PBE0-D3(BJ)": 0.62, "r²SCAN": 0.66}, "r²SCAN+rVV10": {"it_is": "a converged saddle", "zero-point_energy_above_the_free_gas's_eV": 0.04, "gas's_wavenumbers_per_cm": [70, 180, 220, 230, 1610], "gas's_bonds_Å": [1.227], "nearest_contacts_Å": "O···O 2.53, O···O 2.59, O···O 2.62, O···O 2.63, O···O 2.77, O···O 2.80", "gas's_Bader_charge": -0.05, "gas's_share_of_its_free_spin": 0.98, "from_its_centre_to_the_untouched_film's_nearest_atom_Å": 2.24, "film's_largest_move_Å": "O 0.48", "film's_strain_energy_eV": 0.27, "film's_bonds_changed": "none", "gas's_atoms_from_its_centre_Å": "O 0.42 0.26 -0.37; O -0.42 -0.26 0.37", "film's_atoms_within_4_Å_of_that_centre": "O -0.50 1.92 1.77; O 0.29 -1.93 -1.80; O 0.92 -2.24 1.21; O -2.29 -0.97 -1.34; Ge 0.89 2.70 1.04; O 2.32 1.71 1.04; O 0.50 3.04 -0.66; O -3.02 1.18 0.48; Ge -1.23 -1.65 -2.57; Ge -3.03 0.60 -1.20; Ge -2.12 2.44 1.33; O -2.15 1.55 -2.38; Ge 2.01 -2.11 -2.08; Ge 2.66 -2.31 1.02; O -1.53 -3.40 0.07; Ge 2.88 0.62 2.29; Ge 0.07 -3.70 0.69; O 3.06 -2.13 -0.68; O 1.58 0.35 3.43; O 2.28 -0.71 -3.16; O 3.46 -0.92 1.72"}}, "barrier_to_diffusion_eV": {"r²SCAN+rVV10": 0.7, "rev-vdW-DF2": 0.76, "PBE0-D3(BJ)": 0.8, "r²SCAN": 0.75}, "the_step_across_that_top_in_r²SCAN+rVV10": {"gas's_move_Å": 6.3, "film's_largest_move_Å": 0.5, "smallest_ring_found_that_the_gas_passes_through": "Ge₇O₇", "top_above_the_minima_on_its_two_sides,_at_the_relaxations'_settings_eV": [0.52, 0.58]}}, "cell 5": {"search": "The potential tried 74 windows and relaxed 45 hops among 21 sites, in 41,892 force calls. The path repeats after 11.8 Å. DFT was run at 1 of its 3 tops, and at 8 of rival paths. It found a dip beside the highest, and so searched on beyond that.", "highest_top": {"energy_above_the_free_gas_eV": {"r²SCAN+rVV10": 1.0, "rev-vdW-DF2": 1.23, "PBE0-D3(BJ)": 1.32, "r²SCAN": 1.3}, "r²SCAN+rVV10": {"it_is": "a converged saddle", "zero-point_energy_above_the_free_gas's_eV": 0.05, "gas's_wavenumbers_per_cm": [120, 190, 200, 250, 1620], "gas's_bonds_Å": [1.224], "nearest_contacts_Å": "O···O 2.57, O···O 2.60, O···O 2.70, O···O 2.74, O···O 2.80, O···Ge 2.98", "gas's_Bader_charge": -0.04, "gas's_share_of_its_free_spin": 0.98, "from_its_centre_to_the_untouched_film's_nearest_atom_Å": 1.44, "film's_largest_move_Å": "O 1.32", "film's_strain_energy_eV": 0.91, "film's_bonds_changed": {"made": {"Ge–O": 1}}, "gas's_atoms_from_its_centre_Å": "O -0.17 0.59 -0.01; O 0.17 -0.59 0.01", "film's_atoms_within_4_Å_of_that_centre": "O 0.07 -0.03 2.51; O -0.65 -0.65 -2.45; O 2.49 0.57 1.10; O -2.79 -0.16 -0.34; O 1.91 1.75 -1.27; Ge -2.30 -0.90 -1.90; Ge 2.32 2.16 0.38; O 2.09 -1.24 -2.22; O -2.01 -2.57 -1.13; Ge 2.64 0.44 -2.22; Ge 0.68 -1.58 3.07; Ge 0.59 -1.70 -3.04; O 1.08 3.20 1.08; Ge -3.23 -0.86 1.20; Ge -1.32 0.74 3.28; O 0.90 -2.94 1.97; O -2.78 0.02 2.65; O -1.30 2.43 2.88"}}, "barrier_to_diffusion_eV": {"r²SCAN+rVV10": 1.35, "rev-vdW-DF2": 1.5, "PBE0-D3(BJ)": 1.56, "r²SCAN": 1.42}, "the_step_across_that_top_in_r²SCAN+rVV10": {"gas's_move_Å": 3.0, "film's_largest_move_Å": 1.3, "smallest_ring_found_that_the_gas_passes_through": "Ge₈O₈", "top_above_the_minima_on_its_two_sides,_at_the_relaxations'_settings_eV": [1.02, 0.0]}}}, "notes_on_the_results": {"doubts": ["In r²SCAN+rVV10 the gas stops in a dip beside cell 3's highest top, and the top beyond that dip wasn't found, so the value is only a lower bound for that path.", "In r²SCAN+rVV10 the gas stops in a dip beside cell 5's highest top, and the top beyond that dip wasn't found, so the value is only a lower bound for that path."]}, "run_times": ["r²SCAN+rVV10 relaxation and vibrations of the free gas, in VASP (2 atoms): 442 s on 16 vCPUs (AMD EPYC).", "single points in r²SCAN+rVV10, then rev-vdW-DF2, then r²SCAN, then PBE0-D3(BJ), in VASP, 16 runs (2 to 110 atoms): 340 to 10,411 s each on 16 vCPUs (AMD EPYC, Intel Xeon).", "r²SCAN+rVV10 relaxation of the film alone, in VASP, 10 runs (108 atoms): 609 to 3,417 s each on 16 vCPUs (AMD EPYC, Intel Xeon).", "the search for sites and paths with the learned potential PET-MAD-S 1.6, 5 runs (110 atoms): 1,817 to 6,050 s each on 16 vCPUs (AMD EPYC, Intel Xeon).", "r²SCAN+rVV10 relaxation of the gas at a site, in VASP, 18 runs (110 atoms): 824 to 3,858 s each on 16 vCPUs (AMD EPYC, Intel Xeon).", "r²SCAN+rVV10 search for the saddle at a top, in VASP, 16 runs (110 atoms): 1,545 to 10,634 s each on 16 vCPUs (AMD EPYC, Intel Xeon).", "r²SCAN+rVV10 relaxations from both sides of the highest top, in VASP, 5 runs (110 atoms): 3,041 to 9,069 s each on 16 vCPUs (AMD EPYC).", "single points in r²SCAN+rVV10, in VASP, 10 runs (108 atoms): 447 to 1,005 s each on 16 vCPUs (AMD EPYC, Intel Xeon).", "r²SCAN+rVV10 vibrations of the gas in the held film, in VASP, 10 runs (110 atoms): 2,219 to 4,521 s each on 16 vCPUs (AMD EPYC, Intel Xeon)."]}